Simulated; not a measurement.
{"formula": "In5Sn6", "space_group": "C2/m", "property": "Mössbauer parameters", "of": {"nucleus": "119Sn"}, "method": {"name": "r²SCAN", "program": "dft", "known_error": "In our tests its isomer shifts missed 27 measured ones by 0.12 mm/s on average, and its splittings were typically a quarter off, and too large for tin(II)."}, "notes": ["The parameters are for atoms at rest. Velocities are for the γ ray of 23.87 keV. The splitting has the sign of eQVzz, for the excited level's tabulated quadrupole moment Q of −132 mb (Stone, IAEA, INDC(NDS)-0833, 2021). A site's number counts its element's sites in the structure's order.", "The isomer shift is against CaSnO₃ or SnO₂, from the density at the nucleus by a straight line that is fitted to the measured shifts of 27 sites. How well it ranks similar crystals hasn't been tested.", "Spin–orbit coupling is left out, which can move the gradients at and beside In and Sn. In our tests it moved some heavy elements' by next to nothing, and Bi's in Bi₂Se₃ by over half.", "Where the asymmetry is near 1, the signs and Vzz's axis say little.", "The remaining notes are on the crystal's structure and ground state.", "r²SCAN puts grey tin, the reference for Sn, about 0.1 eV per atom too far below white tin, the metal (against the real difference in Mehl et al., arXiv:2010.07168). So a metal's formation energy can be about 0.1 eV too high for each Sn atom, as our fit to measured intermetallics also finds, with a wide scatter. That changes its energy above the hull only where elemental Sn is a competing phase."], "structure": {"cell": {"a": 6.512, "b": 11.473, "c": 8.499, "beta": 104.88}, "sites": [["In", "2a", 0, 0, 0], ["In", "4g", 0, 0.2834, 0], ["In", "4h", 0, 0.149, 0.5], ["Sn", "4i", 0.2963, 0, 0.7645], ["Sn", "8j", 0.1854, 0.3637, 0.7157]], "relaxed_in": "r²SCAN", "starting_structure": "a calculated one from the Alexandria database"}, "values": {"sites": {"Sn1": {"isomer_shift_mm_per_s": 2.55, "quadrupole_splitting_mm_per_s": 0.46, "Vzz_1e21_V_per_m2": -5.47, "asymmetry": 0.24, "Vzz_axis": "along c"}, "Sn2": {"isomer_shift_mm_per_s": 2.62, "quadrupole_splitting_mm_per_s": 0.34, "Vzz_1e21_V_per_m2": -3.61, "asymmetry": 0.91, "Vzz_axis": "towards a neighbouring In"}}, "mean_isomer_shift_mm_per_s": 2.6}, "ground_state": {"method": "r²SCAN", "program": "dft", "energy_above_hull_meV_per_atom": 91, "magnetic_order": "none"}, "notes_on_the_results": {"notes": ["At Sn1, a coarser mesh of k-points changes the quadrupole splitting by 0.02 mm/s.", "At Sn2, a coarser mesh of k-points changes the quadrupole splitting by 0.02 mm/s.", "By Löwdin's projections, Sn1's valence shell holds 1.50 s and 2.43 p electrons, of which the p orbital along the axis of Vzz holds 0.87 electrons, and the two across it 0.78 each on average; Sn2's valence shell holds 1.51 s and 2.39 p electrons, of which the p orbital along the axis of Vzz holds 0.82 electrons, and the two across it 0.78 each on average. These counts move charge from anions to cations, so they compare only between sites with like neighbours, and to about 0.03 electron. In our tests an imbalance of under 0.2 electron followed the gradient poorly. In a few test crystals an s electron was worth about +3.6 mm/s of shift, and a p electron −0.4."]}, "run_times": {"this_property": ["r²SCAN single point with electric field gradients, 2 runs (11 atoms): 18 s (324 k-points) and 24 s (640 k-points) on 16 vCPUs (AMD EPYC).", "r²SCAN single point (11 atoms, 320 k-points): 26 s on 16 vCPUs (AMD EPYC).", "Together these used 18 vCPU-minutes."]}}